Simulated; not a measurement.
{"formula": "ScNb2Fe9", "space_group": "R-3m", "property": "magnetic ground state among collinear orders", "method": {"name": "r²SCAN", "program": "dft", "known_error": "On metals of V to Ni other than oxides and halides in our tests, it told rightly whether a magnet has a net moment or is an antiferromagnet in 82 of 96, made strong magnets' net moments 14% too large on average, and gave moments to 13 of 22 that have no magnetic order. Its competing phases and elements may have used any of our builds. Put on one zero, their energies agreed within 0.13 meV per atom in nine of ten, but about one magnetic run in fifty ended in another state."}, "notes": ["The moments are spins alone, and a site's is that within a sphere whose radius is about 0.4 of its atom's shortest bond.", "A label such as Fe1 counts that element's sites, in the structure's order.", "The polarisation is averaged over about 0.1 eV.", "Moments that are too large can reverse the polarisation's sign, as they do in iron.", "r²SCAN puts the magnetic metals Cr, Fe and Co too low in energy beside many of their compounds, so one that has been made can seem unstable, most of all where that element is among its competing phases.", "In our tests r²SCAN made most magnetic metals' net moments too large, a few by over half. A weak moment can be several times too large, and even a large one may not be real."], "caution": "Some of these results are doubtful; see the notes after them.", "structure": {"cell": {"a": 4.889, "c": 23.661}, "sites": [["Sc", "3a", 0, 0, 0], ["Nb", "6c", 0, 0, 0.1431], ["Fe", "3b", 0, 0, 0.5], ["Fe", "6c", 0, 0, 0.3331], ["Fe", "18h", 0.1655, 0.8345, 0.2484]], "relaxed_in": "r²SCAN", "starting_structure": "a calculated one from the Alexandria database"}, "values": {"magnetic_order": "ferrimagnetic", "kind_of_order_is_decided_in_this_method": true, "net_moment_μB_per_formula_unit": 18.18, "magnetisation_T": 1.3, "site_moments_μB": {"Sc": -0.44, "Nb": -0.81, "Fe1": 2.34, "Fe2": 2.68, "Fe3": 2.45}, "spin_polarisation_at_fermi_level_percent": 14, "list_of_orders": [{"order": "parallel spins on Fe1, Fe2 and Fe3 with Nb opposed", "energy_meV_per_magnetic_atom": 0}, {"order": "spins opposed in half of the Fe1–Fe3 pairs at 2.40 Å, none of the Fe2–Fe3 pairs at 2.45 Å and none at 2.47 Å", "energy_meV_per_magnetic_atom": 38}, {"order": "spins opposed in none of the Fe1–Fe3 pairs at 2.40 Å, none of the Fe2–Fe3 pairs at 2.45 Å and all at 2.47 Å", "energy_meV_per_magnetic_atom": 126}, {"order": "spins opposed in all of the Fe1–Fe3 pairs at 2.40 Å, all of the Fe2–Fe3 pairs at 2.45 Å and all at 2.47 Å (1.5 to 2.9 μB on Fe)", "energy_meV_per_magnetic_atom": 297}]}, "ground_state": {"method": "r²SCAN", "program": "dft", "energy_above_hull_meV_per_atom": 35}, "notes_on_the_results": {"notes": ["By their coarse meshes of k-points, the list's energies can be several meV off.", "This is the lowest state found from 22 collinear starts. The list's distances and energies, per Fe, are from rougher runs with fewer k-points, on the structure relaxed from parallel spins. With the two compared states relaxed and with the full k-points, the best other state whose large spins aren't parallel lies 33 meV per Fe higher. The list leaves out further states, from +137 up."]}}